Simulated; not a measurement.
{"property": "hyperfine couplings of a paramagnetic defect, as ESR and ENDOR would see them", "host": "bixbyite Y₂O₃", "formula": "Y2O3", "defect": "Hf on a site of Y next to an interstitial H", "symbol": "Hf_Y–H_i", "charge": -1, "spin_S": "1/2", "lies_on": "site 1 of Y's 2 kinds (6 O at a mean 2.28 Å in the crystal)", "method": "Every coupling is calculated by DFT, and not measured, in the plane-wave PAW program VASP 6.6.1 (a patched build), with the tensors as in Szász, Hornos, Marsman and Gali (Phys. Rev. B 88, 075202). Each is under its method's name: the screened hybrid HSE06; DD-PBE0, an unscreened hybrid with a share of 1/ε∞ = 0.267 of exact exchange (with ε∞ from r²SCAN in our DFT code); the meta-GGA r²SCAN; or the GGA PBEsol. With less exact exchange a trapped carrier tends to spread further. The cell has 160 sites, on r²SCAN's lattice from our DFT code, with the Γ point alone, a cutoff of 400 eV and the PAW files H, Hf_sv, O and Y_sv. The starting structure and the spin came from an earlier search over sites, shapes and spins, in r²SCAN and HSE06 in our DFT code. HSE06 relaxed it at that spin, aiming at forces under 0.05 eV/Å. Each method was then made self-consistent at that one structure and spin, from HSE06's orbitals. The contact term includes VASP's perturbative term for the core's polarisation at O, which VASP finds with a GGA's potential in every method. It leaves out the frozen core's polarisation at Hf and Y. No quadrupole coupling is given for Hf, as the field gradient there depends too much on the PAW file or on spin–orbit coupling. The calculation is scalar-relativistic, with no spin–orbit coupling, and so has no g shift and no orbital term. It has no vibrations either. Nuclear spins, moments and abundances are from EasySpin's table, after Stone (IAEA INDC(NDS)-0658 and 0650).", "lab_check": "Couplings of a host's own d metal, or of a guest like it, with spin in its d shell are hardly checked, and may be as poor as those of other transition metals. For transition-metal guests' own nuclei, the method missed its check against 28 measured couplings: HSE06's median error in a coupling's size was 39%, with 8 within 30%. DD-PBE0's was 39%, r²SCAN's 51% and PBEsol's 48%. Even the 16 d³ and d⁵ ions of V to Fe, which have little orbital moment, were all too small in size in HSE06, by 30 to 57%. The 5 d⁷ and d⁸ ions of Co, Ni and Cu, whose orbital term is left out, were all too large, by 15 to 216%. For nuclei other than transition-metal guests' own, the method passed its check against 73 measured couplings of 45 centres: HSE06's median error in a coupling's size was 7%, with 65 within 30%. DD-PBE0's was 7%, r²SCAN's 10% and PBEsol's 19%. HSE06's median error in 16 measured quadrupole couplings' sizes was 8%, and 58 of 71 centres had the point group of their source's model. Signs weren't checked, and many of the measured values were read from abstracts or from others' tables. Another 8 measured centres have no finished calculation.", "known_error": "In tests in HSE06 on a few centres, the largest coupling of the atom with the most spin changed by up to 7% in a cell twice as large (5 centres, in SiC, AlN, Si₃N₄ and HfO₂), by up to 3% with a higher cutoff and finer grids (9 centres), and by under 1% when relaxed further (10). In the first two of those tests, weaker couplings changed by up to 11% and 6%. All of those were at the Γ point. For five more centres in smaller cells of InGaZnO₄, In₂O₃ and ZnO, three of them at a mean-value point, the higher cutoff and finer grids changed none by over 4%. In narrower gaps the spin reaches further, and the errors are larger: for Se⁺ in Si, in PBEsol, 512 sites on a mesh changed the nearest Si's coupling by about 20%, and a weaker one by over a factor of two. Each PAW file was tested on a few small radicals or free ions, against all-electron X2C in PySCF in the same functional, with the coupling's operator by our own code. Each isotope below has VASP's error in a for the worst test with s-like spin, and for the worst with pure p or d spin, whose a comes from polarisation alone, where there was such a test. Those errors are percentages of the all-electron HSE06 value, and a positive one lies on the side away from zero. With p or d spin, much of r²SCAN's and PBEsol's difference from HSE06 in a is this error in the core's treatment, so b and the atoms' spins compare the functionals more fairly. The field gradients weren't tested in that way. Quadrupole couplings of B, Zn, Ga, Ge and In may be somewhat off. Searching 61 defects again, with three times the random moves, found a lower state at 7 of their 183 stable charges (4%).", "definitions": "Couplings are for H = S·A·I, with the state's whole spin S, and include the sign of the isotope's magnetic moment. The isotropic part a is the contact term. The axial part b is half of the dipolar principal value of largest size, so an axial tensor has a + 2b along its axis and a − b across it. At g = 2, 28.0 MHz splits a line by 1 mT. Vzz is the electric field gradient's principal value of largest size, and η is |Vxx − Vyy|/|Vzz|. In the methods other than HSE06, b and Vzz are from the principal values whose axes lie nearest to HSE06's. An atom's spin is the net spin, in electrons, of all the space that is nearer to it than to any other atom, so a vacancy's is shared among its neighbours. The parts by angular momentum are those within its PAW sphere, which misses much of a diffuse orbital and can take in some of a neighbour's. Places are in Å from the defect's middle. They and the axes are in the Cartesian frame of the primitive cell below. A small v is a vacancy.", "notes": ["Spin lies in the d shell of Y. Except in high-spin d⁵ and octahedral d³, the missing orbital term can change its couplings by up to a factor of three, or even their sign."], "structure_in_HSE06": {"in_words": "One Hf lies on a 6-fold site of Y, with 6 O at 2.06 to 2.14 Å. One H lies between the sites, with 4 Y at 2.28 to 2.37 Å and 6 O at 2.54 to 2.64 Å. Those two atoms are 4.33 Å apart.", "atoms_as_element_x_y_z_spin": ["Hf -0.73 -1.90 0.72 0.00", "H 0.73 1.90 -0.72 0.00", "O 0.60 -1.02 2.02 0.06", "O 0.13 -0.60 -0.63 0.00", "O -2.11 -0.60 1.65 0.00", "O 0.66 -3.25 -0.19 0.00", "O -1.66 -3.31 2.05 0.00", "O -2.06 -2.85 -0.67 0.00", "Y 1.85 0.46 0.63 0.00", "Y -0.66 0.85 -2.21 0.00", "Y 2.21 3.32 -1.84 0.00", "Y -0.62 3.29 0.65 0.00", "O 3.22 2.02 -0.25 0.00", "O 0.67 2.42 -3.21 0.00", "O -1.87 1.92 -0.67 0.00", "O 0.81 1.98 1.89 0.01", "O 0.67 4.55 -0.77 0.00"]}, "spin_on_all_atoms_by_element": {"HSE06": {"H": 0.0, "Hf": 0.0, "O": 0.38, "Y": 0.61}, "DD-PBE0": {"H": 0.0, "Hf": 0.0, "O": 0.38, "Y": 0.61}, "r²SCAN": {"H": 0.0, "Hf": 0.0, "O": 0.39, "Y": 0.61}, "PBEsol": {"H": 0.0, "Hf": 0.01, "O": 0.4, "Y": 0.6}}, "isotopes": {"¹⁷⁷Hf": {"I": "7/2", "γ/2π_MHz/T": 1.728, "Q_barn": 3.37, "natural_abundance_percent": 18.6, "tests_on_radicals": {"with pure d spin": "none", "with s-like spin": {"all_electron_a_in_HSE06_MHz": 511, "VASP's_error_percent": {"HSE06": 10, "r²SCAN": 10, "PBEsol": 12}}, "VASP's_error_in_b_in_HSE06_percent": -7}}, "¹H": {"I": "1/2", "γ/2π_MHz/T": 42.577, "natural_abundance_percent": 99.9885, "tests_on_radicals": {"with s-like spin": {"all_electron_a_in_HSE06_MHz": 1440, "VASP's_error_percent": {"HSE06": 0, "r²SCAN": 1, "PBEsol": 0}}}}, "⁸⁹Y": {"I": "1/2", "γ/2π_MHz/T": -2.095, "natural_abundance_percent": 100.0, "tests_on_radicals": {"with pure d spin": "none", "with s-like spin": {"all_electron_a_in_HSE06_MHz": -782, "VASP's_error_percent": {"HSE06": 3, "r²SCAN": 4, "PBEsol": 3}}, "VASP's_error_in_b_in_HSE06_percent": 8}}, "¹⁷O": {"I": "5/2", "γ/2π_MHz/T": -5.774, "Q_barn": -0.0256, "natural_abundance_percent": 0.038, "tests_on_radicals": {"with s-like spin": {"all_electron_a_in_HSE06_MHz": -275, "VASP's_error_percent": {"HSE06": 3, "r²SCAN": 15, "PBEsol": 6}}, "with pure p spin": {"all_electron_a_in_HSE06_MHz": -58.8, "VASP's_error_percent": {"HSE06": 5, "r²SCAN": 69, "PBEsol": 19}}, "VASP's_error_in_b_in_HSE06_percent": 2}}}, "about_the_shells": "No symmetry was imposed on the runs. The approximate point group has those of the crystal's operations that keep the nearby atoms within 0.07 Å (0.2 Å in a flexible network, if its bonds match), and the main spins and their couplings within 15%, in HSE06 or on a mesh if one was run. Spins and tensors are averaged over it, since the supercell and its k-point often have less symmetry than the defect. Where they split like nuclei by more than that, the group found is too low. A shell is the nuclei of one element that lie about as far from the defect's middle and whose principal values match within about 5% of the largest, by symmetry or by chance. Its values are their mean, and its place, neighbours and axis are those of one of them. Only the defect's own atoms, those with the most spin and the most strongly coupled are given, and none that lies nearly as close to the defect's image in the next cell. The values are for one frozen structure, whose spin can be gathered on fewer atoms than ESR finds. A real centre that hops or tunnels between like distortions shows their average, and one on another of the host's sites may differ.", "approximate_point_group": "C1", "shells": [{"nucleus": "¹⁷⁷Hf", "count": 1, "role": "the defect's own", "place_Å": "-0.73 -1.90 0.72", "from_the_nearest_atom_with_the_most_spin_Å": 3.52, "neighbours": "6 O at 2.06 to 2.14 Å", "spin_on_each_atom": {"HSE06": 0.004, "DD-PBE0": 0.004, "r²SCAN": 0.004, "PBEsol": 0.005}, "spin_in_its_sphere_in_HSE06": {"d": 0.003}, "isotropic_a_MHz": {"HSE06": 13.4, "DD-PBE0": 13.1, "r²SCAN": 14.9, "PBEsol": 22.4}, "axial_b_MHz": {"HSE06": 0.21, "DD-PBE0": 0.21, "r²SCAN": 0.21, "PBEsol": 0.18}, "principal_values_in_HSE06_MHz": [13.8, 13.3, 13.2], "axis_of_b_in_HSE06": "0.53 0.30 0.80"}, {"nucleus": "¹H", "count": 1, "role": "the defect's own", "place_Å": "0.73 1.90 -0.72", "from_the_nearest_atom_with_the_most_spin_Å": 4.23, "neighbours": "4 Y at 2.28 to 2.37 Å and 5 O at 2.54 to 2.61 Å", "spin_on_each_atom": {"HSE06": 0.0, "DD-PBE0": 0.0, "r²SCAN": 0.0, "PBEsol": 0.0}, "isotropic_a_MHz": {"HSE06": 0.12, "DD-PBE0": 0.11, "r²SCAN": 0.18, "PBEsol": 0.46}, "axial_b_MHz": {"HSE06": 0.4, "DD-PBE0": 0.4, "r²SCAN": 0.39, "PBEsol": 0.37}, "principal_values_in_HSE06_MHz": [0.92, -0.29, -0.26], "axis_of_b_in_HSE06": "-0.01 -0.45 0.89"}, {"nucleus": "⁸⁹Y", "count": 1, "role": "the one with the most spin in HSE06", "place_Å": "-0.62 0.69 3.10", "neighbours": "6 O at 2.23 to 2.45 Å", "spin_on_each_atom": {"HSE06": 0.168, "DD-PBE0": 0.168, "r²SCAN": 0.164, "PBEsol": 0.151}, "spin_in_its_sphere_in_HSE06": {"s": 0.008, "p": 0.028, "d": 0.072, "f": 0.005}, "isotropic_a_MHz": {"HSE06": -35.1, "DD-PBE0": -35.5, "r²SCAN": -32.4, "PBEsol": -34.9}, "axial_b_MHz": {"HSE06": -3.72, "DD-PBE0": -3.78, "r²SCAN": -3.96, "PBEsol": -3.32}, "principal_values_in_HSE06_MHz": [-42.5, -32.0, -30.7], "axis_of_b_in_HSE06": "0.70 -0.53 0.48"}, {"nucleus": "⁸⁹Y", "count": 1, "place_Å": "2.22 -1.81 3.44", "from_the_nearest_atom_with_the_most_spin_Å": 3.8, "neighbours": "6 O at 2.25 to 2.38 Å", "spin_on_each_atom": {"HSE06": 0.161, "DD-PBE0": 0.161, "r²SCAN": 0.157, "PBEsol": 0.146}, "spin_in_its_sphere_in_HSE06": {"s": 0.008, "p": 0.025, "d": 0.073, "f": 0.004}, "isotropic_a_MHz": {"HSE06": -31.9, "DD-PBE0": -32.2, "r²SCAN": -29.3, "PBEsol": -32.7}, "axial_b_MHz": {"HSE06": -3.36, "DD-PBE0": -3.43, "r²SCAN": -3.57, "PBEsol": -3.0}, "principal_values_in_HSE06_MHz": [-38.6, -29.1, -27.9], "axis_of_b_in_HSE06": "-0.51 0.73 0.45"}, {"nucleus": "⁸⁹Y", "count": 1, "place_Å": "-0.64 -1.81 5.96", "from_the_nearest_atom_with_the_most_spin_Å": 3.81, "neighbours": "6 O at 2.27 to 2.36 Å", "spin_on_each_atom": {"HSE06": 0.129, "DD-PBE0": 0.129, "r²SCAN": 0.13, "PBEsol": 0.127}, "spin_in_its_sphere_in_HSE06": {"s": 0.007, "p": 0.014, "d": 0.068, "f": 0.002}, "isotropic_a_MHz": {"HSE06": -30.9, "DD-PBE0": -30.7, "r²SCAN": -28.7, "PBEsol": -37.4}, "axial_b_MHz": {"HSE06": -1.49, "DD-PBE0": -1.53, "r²SCAN": -1.43, "PBEsol": -1.37}, "principal_values_in_HSE06_MHz": [-33.8, -29.4, -29.3], "axis_of_b_in_HSE06": "-0.54 -0.59 0.60"}, {"nucleus": "⁸⁹Y", "count": 1, "place_Å": "1.87 1.06 5.96", "from_the_nearest_atom_with_the_most_spin_Å": 3.81, "neighbours": "6 O at 2.24 to 2.39 Å", "spin_on_each_atom": {"HSE06": 0.131, "DD-PBE0": 0.131, "r²SCAN": 0.128, "PBEsol": 0.121}, "spin_in_its_sphere_in_HSE06": {"s": 0.005, "p": 0.02, "d": 0.06, "f": 0.004}, "isotropic_a_MHz": {"HSE06": -21.9, "DD-PBE0": -22.2, "r²SCAN": -19.1, "PBEsol": -23.5}, "axial_b_MHz": {"HSE06": -2.68, "DD-PBE0": -2.73, "r²SCAN": -2.83, "PBEsol": -2.42}, "principal_values_in_HSE06_MHz": [-27.3, -19.8, -18.7], "axis_of_b_in_HSE06": "0.50 0.49 0.71"}, {"nucleus": "¹⁷O", "count": 1, "place_Å": "0.26 2.03 4.67", "from_the_nearest_atom_with_the_most_spin_Å": 2.25, "neighbours": "4 Y at 2.21 to 2.30 Å", "spin_on_each_atom": {"HSE06": 0.064, "DD-PBE0": 0.065, "r²SCAN": 0.063, "PBEsol": 0.057}, "spin_in_its_sphere_in_HSE06": {"s": 0.002, "p": 0.013}, "isotropic_a_MHz": {"HSE06": -14.6, "DD-PBE0": -15.0, "r²SCAN": -16.7, "PBEsol": -12.6}, "core's_part_of_a_in_HSE06_MHz": 2.08, "axial_b_MHz": {"HSE06": -3.39, "DD-PBE0": -3.49, "r²SCAN": -3.75, "PBEsol": -2.75}, "principal_values_in_HSE06_MHz": [-21.4, -11.4, -11.1], "axis_of_b_in_HSE06": "-0.29 0.94 0.17", "quadrupole_coupling_eQVzz/h_MHz": {"HSE06": -0.89, "DD-PBE0": -0.9, "r²SCAN": -0.95, "PBEsol": -0.87}, "η_in_HSE06": 0.97}, {"nucleus": "¹⁷O", "count": 1, "place_Å": "3.21 -0.50 5.05", "from_the_nearest_atom_with_the_most_spin_Å": 4.46, "neighbours": "4 Y at 2.22 to 2.29 Å", "spin_on_each_atom": {"HSE06": 0.065, "DD-PBE0": 0.066, "r²SCAN": 0.064, "PBEsol": 0.058}, "spin_in_its_sphere_in_HSE06": {"s": 0.002, "p": 0.013}, "isotropic_a_MHz": {"HSE06": -14.4, "DD-PBE0": -14.8, "r²SCAN": -16.5, "PBEsol": -12.3}, "core's_part_of_a_in_HSE06_MHz": 2.16, "axial_b_MHz": {"HSE06": -3.46, "DD-PBE0": -3.55, "r²SCAN": -3.83, "PBEsol": -2.87}, "principal_values_in_HSE06_MHz": [-21.3, -11.1, -10.8], "axis_of_b_in_HSE06": "0.94 -0.20 0.28", "quadrupole_coupling_eQVzz/h_MHz": {"HSE06": -0.91, "DD-PBE0": -0.92, "r²SCAN": -0.97, "PBEsol": -0.9}, "η_in_HSE06": 0.85}], "agreement_between_methods": {"about": "Each is against HSE06. The overlap is 1 − Σ|s − s′|/Σ(|s| + |s′|) over all atoms, and is 1 where their spins are the same. The counts and the mean are over the shells above that have a principal value of 5 MHz or more in HSE06, and the mean is of the changes' sizes, in the principal value whose axis lies nearest to that of HSE06's largest. DD-PBE0 has nearly HSE06's share of exact exchange in this host, so their agreement is little test.", "DD-PBE0": {"overlap_of_the_atoms'_spins": 0.99, "shells_with_the_same_sign_of_a": "7 of 7", "same_strongest_shell": true, "mean_change_in_the_largest_principal_value_percent": 2}, "r²SCAN": {"overlap_of_the_atoms'_spins": 0.98, "shells_with_the_same_sign_of_a": "7 of 7", "same_strongest_shell": true, "mean_change_in_the_largest_principal_value_percent": 9}, "PBEsol": {"overlap_of_the_atoms'_spins": 0.92, "shells_with_the_same_sign_of_a": "7 of 7", "same_strongest_shell": true, "mean_change_in_the_largest_principal_value_percent": 17}}, "host_crystal": {"space_group": "Ia-3", "primitive_cell_Å": ["5.3045 5.3045 5.3045", "5.3045 -5.3045 -5.3045", "-5.3045 5.3045 -5.3045"], "supercell_matrix": [[-1, 1, 0], [0, -1, 1], [1, 2, 1]], "nearest_image_Å": 15}, "run_times": ["a rough start in PBEsol or PBEsol+U, an HSE06 relaxation, and the couplings in HSE06 and then in the three other methods, in VASP (161 atoms): 7,272 s on 32 vCPUs (Intel Xeon)."]}